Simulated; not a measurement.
{"formula": "CeTeCl", "space_group": "Pnma", "property": "surface energy and band edges", "of": {"face": "(1 0 0)", "termination": "Te, with Cl at 0.78 Å beneath it as cut"}, "method": {"name": "r²SCAN+rVV10 on a slab", "program": "dft", "known_error": "Magnets with a gap are untested, and on ten faces of other crystals ionisation energies were on average 0.8 eV too low in r²SCAN and 0.4 eV off in HSE06, and up to 1.7 and 1.1 too low."}, "notes": ["The slab was started in the crystal's magnetic order, and no other was tried at the face.", "Its f electrons can settle in other orbitals than the crystal's, which isn't checked directly. In our tests that moved a metal's surface energy by about 0.1 J/m², and made an oxide's far too high.", "The band edges are the crystal's own, and leave out the face's states in the gap.", "The moments are sizes, for each element's outermost atoms, however deep those lie. Each is within a sphere whose radius is about 0.4 of its atom's shortest bond, so a change in that bond at the face changes the value by that alone.", "The cut breaks 9.6 Ce–Te (3.27 to 3.28 Å) and 4.8 Ce–Cl (3.03 Å) bonds per nm², for the two new faces together.", "The slab's atoms weren't shaken in DFT, so any distortion that orders the orbitals at the face may have been missed. In our tests with a U on six faces whose ions have a choice of orbitals, shaking lowered two surface energies, by 12 and 23%.", "The slab is bare and stoichiometric. A learned potential (PET-OMat) chose its cut and starting positions, from which r²SCAN+rVV10 relaxed it, with its middle held. A reconstruction may have been missed.", "The remaining notes are on the crystal's structure and ground state.", "r²SCAN leaves the 4f electron of trivalent Ce at the Fermi level, which can make an insulator a metal. A partly filled 4f shell has several states in r²SCAN, and a calculation can end in one that is up to 0.1 eV per atom above the lowest.", "With spin–orbit coupling a gap in r²SCAN+rVV10 is usually too narrow, so it needn't be nearer the real one than the gap without.", "r²SCAN+rVV10 can choose the wrong magnetic order, or give one to a crystal that really has none."], "caution": "Some of these results are doubtful; see the notes after them.", "structure": {"cell": {"a": 7.911, "b": 4.468, "c": 9.347}, "sites": [["Ce", "4c", 0.238, 0.25, 0.1316], ["Te", "4c", 0.4626, 0.25, 0.8318], ["Cl", "4c", 0.3645, 0.25, 0.4408]], "relaxed_in": "r²SCAN+rVV10", "starting_structure": "a calculated one from the Materials Project", "slab": {"atoms": 72, "thickness_A": 23.7, "surface_cell": {"a": 8.94, "b": 9.35, "gamma": 90.0}}}, "values": {"surface_energy_J_per_m2": 0.78, "ionisation_energy_eV": 5.7, "electron_affinity_eV": 4.78, "gap_at_face_eV": 0.58, "filled_surface_states_above_valence_top_eV": 0.19, "empty_surface_states_below_conduction_bottom_eV": 0.15, "tensile_surface_stress_averaged_over_directions_N_per_m": 1.6, "outer_atoms_move_out_from_slab_middle_A": {"Te": -0.07}, "moment_within_spheres_of_topmost_atoms_μB": {"Ce": 1.03}, "their_moment_within_spheres_in_the_crystal_μB": {"Ce": 1.01}}, "ground_state": {"method": "r²SCAN+rVV10", "program": "dft", "energy_above_hull_meV_per_atom": 0, "magnetic_order": "antiferromagnetic", "kind_of_order_is_decided_in_this_method": false}, "notes_on_the_results": {"notes": ["Those differ slightly, which adds to the error of any difference between the runs, and can by itself fail a check.", "A calculation of the band edges in HSE06 failed.", "The values leave out spin–orbit coupling, which takes the crystal's gap from 0.92 to 0.80 eV, and can move both band edges.", "Another cut of this face, which the learned potential puts about as low or lower, wasn't calculated to the end or failed a check.", "The remaining notes are on the crystal's structure and ground state.", "The magnetic order is undecided, since the states that were compared may fill their orbitals differently.", "The ground state's band edges weren't searched for again with spin–orbit coupling, so its gap with that may be too wide.", "Beside the open 4f shell of trivalent Ce, the gap in r²SCAN+rVV10 usually opens at the 4f levels, and one of this size was typically a third of HSE06's in our tests."]}, "run_times": {"this_property": ["The learned potential PET-OMat, first guess at the structure, which DFT may not use (24 atoms): 9 s on 4 vCPUs (AMD EPYC).", "The learned potential PET-OMat, screening and relaxations of candidate slabs, 4 runs: from 62 s (at most 96 atoms, 1 face) to 3.4 min (at most 96 atoms, 12 faces) on 16 vCPUs, summing to 6.8 min.", "r²SCAN+rVV10 relaxation in a fixed cell, 8 runs (spin-polarised, cell with vacuum): from 2.6 min (48 atoms, 6 k-points, 6 steps) to 8.9 min (72 atoms, 9 k-points, 4 steps) on 16 vCPUs (AMD EPYC), summing to 38 min.", "r²SCAN+rVV10 single point, 12 runs (spin-polarised, cell with vacuum): from 76 s (48 atoms, 4 k-points) to 10 min (72 atoms, 16 k-points) on 16 vCPUs, summing to 48 min.", "r²SCAN+rVV10 single point, 3 runs (24 atoms, spin-polarised): from 15 min (60 k-points) to 41 min (4×4×4 k-mesh) on 16 vCPUs (AMD EPYC), summing to 79 min.", "r²SCAN+rVV10 single point (48 atoms, 12 k-points, spin-polarised, cell with vacuum): 2.2 h on 32 vCPUs (Intel Xeon).", "r²SCAN+rVV10 single point with band energies, 4 runs (72 atoms, spin-polarised, cell with vacuum): from 6.0 min (12 k-points, bands at 17 k-points) to 9.8 min (16 k-points, bands at 20 k-points) on 16 vCPUs (AMD EPYC), summing to 29 min.", "HSE06 single point, 2 runs (24 atoms, 16 k-points, spin-polarised): 24 to 30 min each on 32 vCPUs (AMD EPYC).", "PBEsol+U single point, with its SCF unconverged (24 atoms, 4 k-points, spin-polarised): 13 min on 4 vCPUs (AMD EPYC).", "PBEsol+U single point, 2 runs (24 atoms, 4 k-points, spin-polarised): 51 s to 19 min each on 4 vCPUs (AMD EPYC).", "PBEsol+U search for the lowest filling of the orbitals (24 atoms, 4 k-points, spin-polarised, light settings): 2.8 min on 4 vCPUs (AMD EPYC).", "r²SCAN+rVV10 single point with band energies, 2 runs (24 atoms, bands at 1 k-point, spin-polarised): 9.7 min (16 k-points) and 11 min (36 k-points) on 16 vCPUs (AMD EPYC).", "HSE06 single point, with its SCF unconverged, 8 runs (48 atoms, spin-polarised, cell with vacuum): from 32 min (6 k-points) to 50 min (4 k-points) on 32 vCPUs, summing to 5.5 h.", "r²SCAN+rVV10 relaxation in a fixed cell, with its SCF unconverged (48 atoms, 9 k-points, spin-polarised, cell with vacuum): 33 min on 16 vCPUs (AMD EPYC).", "r²SCAN+rVV10 relaxation in a fixed cell (48 atoms, 9 k-points, spin-polarised, cell with vacuum, 5 steps): 1.8 h on 32 vCPUs (AMD EPYC).", "r²SCAN+rVV10 single point, with its SCF unconverged (48 atoms, 12 k-points, spin-polarised, cell with vacuum): 48 min on 16 vCPUs (AMD EPYC).", "Together these used 419 vCPU-hours.", "These runs were for 5 cuts of its faces together."]}}